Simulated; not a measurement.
{"molecule": "VO2(OH)", "what": "The cross section and rate for the ionisation of hydroxodioxovanadium by electrons, with its polarisability, in the gas", "formula": "HO3V", "ligands": {"OH": "hydroxo"}, "about": "Each species is calculated as one molecule in vacuum, in its lowest form found. Molecules are chosen to fill series, and some have never been made.", "series": ["The ions of MO2(OH), in the gas", "The ions of VO2X, in the gas", "The ions of VOₙ(OH), in the gas"], "method": {"structure": "The lowest form found of the neutral, a singlet, from starts that the learned potential OrbMol-v2 proposed. It was relaxed in ωB97X-D3(BJ), in PySCF.", "cross_section": "The binary-encounter-Bethe (BEB) model of Kim and Rudd (Phys. Rev. A 50, 3954), a formula with no fitted constant, on the binding and kinetic energies of Hartree–Fock orbitals from PySCF 2.15.1. Those are in def2-TZVP. The level with the largest share (99%) of the orbital that ωB97X-D3(BJ)'s ion lacks is moved to ωB97M-V's vertical ionisation energy, as is any that lies above that, and the others keep Hartree–Fock's energies, which are often too deep. The rates depend strongly on those levels, so they're rougher than the peak. It's the total over all the ions that a collision gives, but leaves out excitation followed by autoionisation. Orbitals of like energies are listed together. Atoms beyond Ne have that basis uncontracted, and SBKJC core potentials, after Huo and Kim (Chem. Phys. Lett. 319, 576). Ionisation from those cores is left out.", "on_G₀W₀'s_levels": "The same sum, on ωB97X-D3(BJ)'s orbitals in that basis, with their binding energies from PySCF's G₀W₀ (density-fitted, by analytic continuation), and with no level moved. Each estimates a band of the photoelectron spectrum, without spin–orbit coupling, though beyond about 20 eV a real band often breaks up into satellites. Levels that DFT puts deeper than 40 eV only keep DFT's energies, and are marked so. A level's make-up is Löwdin's, in the free atoms' orbitals.", "dipole_and_polarisability": "ωB97M-V without its VV10 term, in PySCF, with all electrons in x2c-TZVPPall and diffuse functions. The polarisability is the electronic part alone, from the dipole in small static fields."}, "checks_against_measurements": ["On 1 measured peak cross section of a transition metal's compound, BEB on Hartree–Fock's levels is off by 0.30 Å² (2.0%), but that is too few to judge. BEB on G₀W₀'s levels is off by 9.7%.", "The rates, and the cross sections away from the peak, aren't checked.", "On 23 measured first photoelectron bands of transition metals' compounds (mostly closed shells), G₀W₀ is off by a mean of 0.25 eV (2.6%) and at most 0.7 eV, which passes the limit of 5% that was set beforehand. Their deeper levels aren't checked.", "On 16 measured polarisabilities (of hydrides, halides, three metallocenes and OsO4), ωB97M-V is off by a mean of 0.31 Å³ (3.6%), which passes the limit of 6% that was set beforehand, as do its trends. It had no case like this one, so this counts as unchecked."], "doubts": ["Some of these results are doubtful; see the notes after them."], "vertical_ionisation_energy_eV": {"ωB97M-V": 11.28, "PBE0-D3(BJ)": 11.08, "r²SCAN-D4": 10.94, "B2GP-PLYP-D3(BJ)": 12.18, "CCSD(T)": 11.39}, "Hartree–Fock_orbitals_[binding_eV,kinetic_eV,electrons]": [[13.2, 64.5, 2, "moved to the ionisation energy"], [13.7, 58.2, 2], [13.9, 66.0, 2], [14.7, 66.6, 2], [15.1, 61.8, 2], [15.3, 70.4, 2], [16.2, 71.7, 2], [16.7, 70.4, 2], [19.5, 56.6, 2], [34.0, 85.5, 4], [36.5, 74.7, 2], [61.2, 74.8, 6], [93.8, 41.5, 2], [560.3, 794.6, 6]], "BEB_cross_section_Å²": {"12 eV": 0.0442, "15 eV": 0.346, "20 eV": 1.69, "30 eV": 3.95, "50 eV": 6.18, "70 eV": 7.01, "100 eV": 7.32, "200 eV": 6.48, "500 eV": 4.16, "1000 eV": 2.62}, "its_peak": {"eV": 101, "Å²": 7.32}, "BEB_rate_coefficient_for_Maxwellian_electrons_m³_per_s": {"kT = 2 eV": {"value": 5.8e-17, "with_the_methods'_highest_and_lowest_ionisation_energies": [4.4e-17, 6.6e-17]}, "kT = 3 eV": {"value": 6.7e-16, "with_the_methods'_highest_and_lowest_ionisation_energies": [5.8e-16, 7.2e-16]}, "kT = 5 eV": {"value": 5.9e-15, "with_the_methods'_highest_and_lowest_ionisation_energies": [5.4e-15, 6.1e-15]}, "kT = 10 eV": {"value": 3.8e-14, "with_the_methods'_highest_and_lowest_ionisation_energies": [3.6e-14, 3.9e-14]}}, "on_G₀W₀'s_levels": {"G₀W₀_levels_[binding_eV,kinetic_eV,electrons,make-up]": [[11.4, 67.0, 2, "99% O 2p"], [12.2, 68.5, 2, "94% O 2p"], [12.5, 60.4, 2, "95% O 2p"], [13.1, 73.2, 2, "80% O 2p"], [13.5, 70.8, 4, "68% O 2p, 30% V 3d"], [14.0, 75.9, 2, "68% O 2p, 25% V 3d"], [14.4, 73.2, 2, "64% O 2p, 31% V 3d"], [17.6, 59.8, 2, "69% O 2p"], [28.3, 87.4, 4, "84% O 2s"], [31.2, 75.5, 2, "75% O 2s"], [51.6, 73.5, 6, "96% V 3p", "DFT's"], [79.1, 40.7, 2, "96% V 3s", "DFT's"], [523.6, 793.9, 6, "100% O 1s", "DFT's"]], "BEB_cross_section_Å²": {"12 eV": 0.0339, "15 eV": 0.744, "20 eV": 2.48, "30 eV": 4.97, "50 eV": 7.42, "70 eV": 8.32, "100 eV": 8.59, "200 eV": 7.51, "500 eV": 4.78, "1000 eV": 3.0}, "its_peak": {"eV": 97, "Å²": 8.59}, "BEB_rate_coefficient_for_Maxwellian_electrons_m³_per_s": {"kT = 2 eV": 9.7e-17, "kT = 3 eV": 1.1e-15, "kT = 5 eV": 8.3e-15, "kT = 10 eV": 4.9e-14}, "agreement": "Its first level, at 11.41 eV, is 1% above ωB97M-V's vertical ionisation energy. Its peak is 17% above that on Hartree–Fock's levels, and its rate at kT = 3 eV is 56% above theirs."}, "in_ωB97M-V": {"dipole_moment_D": 3.18, "mean_polarisability_Å³": 6.12}, "atoms_in_ωB97X-D3(BJ)_Å": "V 0.000 0.000 0.000; O -1.083 1.077 -0.380; O 0.233 -0.120 1.551; O 1.300 -0.378 -1.173; H 2.153 -0.756 -0.943", "notes_on_the_results": {"doubts": ["The double hybrid lies 0.90 eV outside the other functionals' range for the vertical ionisation energy. Either side may be wrong, as where one determinant describes a species badly.", "In the reference determinant of CCSD(T), VO2(OH)⁺ at the neutral's structure is a mixture of spins (⟨S²⟩ is 0.95, against 0.75 for a pure doublet), which makes CCSD(T) and B2GP-PLYP-D3(BJ) less sure."]}, "run_times": ["ωB97X-D3(BJ) relaxations of a neutral species, with its vibrations, and its single points in four functionals and with spin–orbit coupling, and its ions at that structure, its Hartree–Fock orbitals and its dipole in small fields, in PySCF (5 atoms): 402 s on 4 vCPUs (AMD EPYC).", "a repeat of a neutral's Hartree–Fock orbitals, in PySCF (5 atoms): 17 s on 16 vCPUs (AMD EPYC).", "ωB97X-D3(BJ) single points of a neutral and its cation, with the neutral's Hartree–Fock orbitals and G0W0 levels, in PySCF (5 atoms): 28 s on 4 vCPUs (AMD EPYC)."]}